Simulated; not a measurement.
{"formula": "Ga2Te3", "space_group": "Imm2", "property": "Pockels effect", "method": {"name": "r²SCAN perturbation theory for χ⁽²⁾, the Raman tensors and the Born charges, and r²SCAN+rVV10 finite displacements for the vibrations at Γ, in a clamped cell at 0 K and at low optical frequency", "program": "The DFT code, with our own scripts for combining those by Veithen, Gonze and Ghosez's formula", "known_error": "In our tests on three crystals whose gaps in r²SCAN are under 1.5 eV, CdSe's r was 0.9 times the measured one, GaAs's 1.4 times, and CuCl's had the wrong sign."}, "notes": ["r is in Voigt's notation, with x, y and z along a, b and c. Symmetry gives the entries that aren't listed, and all change sign in the inverted crystal.", "Each largest value is over all polarisations of the light and directions of the field. The field's sense, which isn't given, is the one that makes r positive, and its parts' signs follow that.", "A field E changes the refractive index n by −n³rE/2.", "A direction in square brackets is a lattice vector's.", "The values leave out spin–orbit coupling.", "The remaining notes are on the crystal's structure and ground state.", "Without spin–orbit coupling, a narrow gap in r²SCAN+rVV10 of a compound of Sb, Te, Hg or Tl can be too wide as well as too narrow."], "values": {"largest_r_pm_per_V": 13.1, "largest_n3r_pm_per_V": 396, "largest_n3r_over_the_permittivity_along_the_field_pm_per_V": 31.3, "of_the_largest_r": {"light_polarised": "at θ = 53° from z and φ = 0° from x", "field": "at θ = 47° from z and φ = 0° from x", "electrons_part_pm_per_V": 12.4, "ions_part_pm_per_V": 0.7, "clamped_permittivity_along_the_field": 12.9, "vibrations_that_give_most": [{"frequency_cm-1": 171, "part_pm_per_V": -0.73, "kinetic_energy": "65% on Ga and 35% on Te"}, {"frequency_cm-1": 33, "part_pm_per_V": 0.68, "kinetic_energy": "92% on Te"}, {"frequency_cm-1": 230, "part_pm_per_V": 0.49, "kinetic_energy": "75% on Ga and 25% on Te"}]}, "of_the_largest_n3r_over_the_permittivity": {"light_polarised": "at θ = 57° from z and φ = 0° from x", "field": "along [101]", "refractive_index": 3.115, "r_pm_per_V": 12.9, "electrons_part_pm_per_V": 12.0, "ions_part_pm_per_V": 0.87, "clamped_permittivity_along_the_field": 12.4, "vibrations_that_give_most": [{"frequency_cm-1": 230, "part_pm_per_V": 0.58, "kinetic_energy": "75% on Ga and 25% on Te"}, {"frequency_cm-1": 171, "part_pm_per_V": -0.54, "kinetic_energy": "65% on Ga and 35% on Te"}]}, "r_pm_per_V": {"r13": 11.1, "r51": 10.0, "r33": 5.08, "r42": -3.9, "r23": -3.49}, "electrons_parts_pm_per_V": {"r13": 9.91, "r51": 10.1, "r33": 4.21, "r42": -4.04, "r23": -4.03}, "ions_parts_pm_per_V": {"r13": 1.22, "r51": -0.06, "r33": 0.87, "r42": 0.14, "r23": 0.53}, "refractive_indices_for_light_polarised": {"along a": 3.122, "along b": 3.103, "along c": 3.098}}, "structure": {"cell": {"a": 4.155, "b": 12.533, "c": 6.013}, "sites": [["Ga", "4d", 0, 0.1613, 0], ["Te", "2a", 0, 0, 0.2603], ["Te", "4d", 0, 0.3439, 0.2208]], "relaxed_in": "r²SCAN+rVV10", "starting_structure": "a calculated one from the Materials Project"}, "ground_state": {"method": "r²SCAN+rVV10", "program": "dft", "energy_above_hull_meV_per_atom": 11, "magnetic_order": "none"}, "notes_on_the_results": {"notes": ["The electrons' response keeps r²SCAN's own gap, which is about 0.5 eV on its k-mesh, though a mesh can miss the band edges. The cell is clamped, as above its acoustic resonances, so the part that a piezoelectric strain adds is left out.", "The product n³r is largest for about the same light and field as r.", "The remaining notes are on the crystal's structure and ground state.", "The crystal lies 11 meV per atom above another structure of this formula, one from the Materials Project in space group Cc."]}, "run_times": {"this_property": ["r²SCAN DFPT Raman tensors and χ⁽²⁾ with their ground state (5 atoms, 72 k-points, 576-point k-mesh for the density and further k-points of its own for the field's response): 8.3 min on 16 vCPUs (AMD EPYC).", "r²SCAN+rVV10 finite-difference Γ-point phonons with their ground state (5 atoms, 243 k-points): 35 s on 16 vCPUs (AMD EPYC).", "r²SCAN DFPT permittivity and Born charges with their ground state (5 atoms, 243 k-points, further k-points of its own for the field's response): 45 s on 16 vCPUs (AMD EPYC).", "Together these used 2.6 vCPU-hours."]}}